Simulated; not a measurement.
{"formula": "Na2CrPa2Se6", "space_group": "P-1", "property": "magnetic ground state among collinear orders", "method": {"name": "r²SCAN+rVV10", "program": "dft", "known_error": "On compounds of Ce, Yb and the actinides in our tests, it told rightly whether a magnet has a net moment or is an antiferromagnet in 29 of 41, and gave moments to 30 of 43 that have no magnetic order. Its competing phases and elements may have used any of our builds. Put on one zero, their energies agreed within 0.13 meV per atom in nine of ten, but about one magnetic run in fifty ended in another state."}, "notes": ["The moments are spins alone, and a site's is that within a sphere whose radius is about 0.4 of its atom's shortest bond.", "A label such as Se1 counts that element's sites, in the structure's order.", "The values with spin–orbit coupling rest on a further run, with no atom moved and the spins started along c. All the others leave it out.", "Few compounds of Pa have been made, so a missing competing phase is likelier than usual.", "A partly filled 5f shell has several states in r²SCAN, and a calculation can end in one that is up to 0.1 eV per atom above the lowest, with another gap and another ranking of the magnetic orders. An order of the 5f electrons can distort a crystal far more here than it really does: in our tests it strained a cubic one by 3.5%.", "The moments on protactinium are the spins alone, without the orbital moment, which opposes the spin and is usually as large or larger. The real moments on protactinium, and their order, may be quite different, or they may vanish.", "The fillings of the 5f orbitals in these states weren't compared, so some of the difference between them may not be a coupling of the spins.", "r²SCAN puts the filled 5f levels of protactinium too high and the empty ones too low, so the real gap may be much wider than r²SCAN's.", "With spin–orbit coupling a gap in r²SCAN+rVV10 is usually too narrow, so it needn't be nearer the real one than the gap without.", "r²SCAN puts the magnetic metals Cr, Fe and Co too low in energy beside many of their compounds, so this crystal's energy above the hull may be too high."], "caution": "Some of these results are doubtful; see the notes after them.", "values": {"magnetic_order": "antiferromagnetic", "kind_of_order_is_decided_in_this_method": true, "net_moment_μB_per_formula_unit": 0.0, "site_moments_μB": {"Cr": [3.57, -3.57], "Pa": [0.94, -0.94], "Se1": [0.03, -0.03], "Se3": [0.04, -0.04]}, "with_spin_orbit": {"sizes_of_spin_moments_μB": {"Cr": 3.58, "Pa": 0.84}}, "without_it_on_the_same_k_points": {"sizes_of_spin_moments_μB": {"Cr": 3.57, "Pa": 0.94}}, "list_of_orders": [{"order": "parallel spins", "energy_meV_per_magnetic_atom": 0}, {"order": "spins opposed in none of the Pa–Pa pairs at 3.84 Å, none of the Cr–Pa pairs at 4.10 Å and half of the Cr–Cr pairs at 7.25 Å", "energy_meV_per_magnetic_atom": 0.3}, {"order": "spins opposed in none of the Pa–Pa pairs at 3.84 Å, none of the Cr–Pa pairs at 4.10 Å and all of the Cr–Cr pairs at 7.25 Å", "energy_meV_per_magnetic_atom": 0.4}, {"order": "the ground state's order (spins opposed in all of the Pa–Pa pairs at 3.84 Å, all of the Cr–Pa pairs at 4.10 Å and all of the Cr–Cr pairs at 7.25 Å)", "energy_meV_per_magnetic_atom": 35}]}, "structure": {"cell": {"a": 7.008, "b": 7.04, "c": 7.256, "alpha": 71.66, "beta": 80.39, "gamma": 61.07}, "sites": [["Na", "2i", 0.3317, 0.8371, 0.4959], ["Cr", "1a", 0, 0, 0], ["Pa", "2i", 0.3344, 0.3356, 0.998], ["Se", "2i", 0.0012, 0.7643, 0.7816], ["Se", "2i", 0.3211, 0.0707, 0.7777], ["Se", "2i", 0.338, 0.5771, 0.2424]], "relaxed_in": "r²SCAN+rVV10", "starting_structure": "a calculated one from the Alexandria database"}, "ground_state": {"method": "r²SCAN+rVV10", "program": "dft", "energy_above_hull_meV_per_atom": 70}, "notes_on_the_results": {"notes": ["By their coarse meshes of k-points, the list's energies can be several meV off.", "The crystal's relaxation began in space group C2/m with 11 atoms in the primitive cell, and didn't keep that symmetry.", "Spins are parallel out to 4.05 Å, and opposed in all of the Cr–Pa pairs at 4.09 Å and in all of the Pa–Pa pairs at 4.10 Å. The spins form alternating (−1 1 1) layers, 3.4 Å apart.", "This is the lowest state found from 14 collinear starts. The list's distances and energies, per Cr or Pa atom, are from rougher runs with fewer k-points, on the structure relaxed from parallel spins. With the two compared states relaxed and with the full k-points, this state lies 35 meV per Cr or Pa atom below parallel spins. The list leaves out further states, from +16.7 up.", "This order ends lower than in the list, after a relaxation that strains the crystal by up to 2.6% and shifts atoms by up to 0.13 Å.", "The ground state's band edges weren't searched for again with spin–orbit coupling, so its gap with that may be too wide."]}}